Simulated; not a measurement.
{"formula": "Pr2AlGe6", "space_group": "C2/m", "property": "Bader charges", "method": {"name": "r²SCAN, with Bader's analysis of the density", "program": "our DFT code", "known_error": "In our tests on ten compounds of lanthanides with 4f in the core, our DFT code's charge on the lanthanide was 0.03 to 0.08 e higher than VASP's, and no other element's differed by more."}, "notes": ["Sites are numbered by element in the order of the structure's list, and are given only where an element's atoms differ by 0.05 e or more.", "A Bader charge is not an oxidation state: in a salt it's usually smaller, and in an alloy it also counts how the atoms share the space.", "Our own script averages the atoms' charges, and gives any maximum of the density on a bond between two like atoms of a non-metal or metalloid to those atoms.", "Electrons between the atoms, as in an electride, count as an atom's unless the density has a maximum there.", "The remaining notes are on the crystal's structure and ground state.", "Pr is calculated as trivalent, with its 4f electrons held in the core, so their moment and levels are left out. Its PAW file is pslibrary's, regenerated with an added f projector that was set by agreement with VASP."], "values": {"mean_charges_e": {"Pr": 1.45, "Al": 1.61, "Ge": -0.75}, "charges_of_unlike_sites_e": {"Ge1": -0.61, "Ge2": -1.32, "Ge3": -0.86, "Ge4": -0.61, "Ge5": -0.55}, "mean_basin_volumes_Å3": {"Pr": 21.3, "Al": 9.1, "Ge": 23.7}}, "structure": {"cell": {"a": 8.359, "b": 8.772, "c": 10.779, "beta": 101.61}, "sites": [["Pr", "8j", 0.0867, 0.2475, 0.3361], ["Al", "4i", 0.1994, 0, 0.8054], ["Ge", "4i", 0.0705, 0, 0.1128], ["Ge", "4i", 0.1456, 0, 0.5637], ["Ge", "4i", 0.3624, 0, 0.4195], ["Ge", "4i", 0.489, 0, 0.1134], ["Ge", "8j", 0.2195, 0.2882, 0.8868]], "relaxed_in": "r²SCAN", "starting_structure": "a calculated one from the Materials Project"}, "ground_state": {"method": "r²SCAN", "program": "our DFT code", "energy_above_hull_meV_per_atom": 19, "magnetic_order_without_4f_moments": "none"}, "run_times": {"this_property": ["Our DFT code, r²SCAN single point with Bader charges (18 atoms, 240 k-points): 42 s on 16 vCPUs (AMD EPYC)."]}}